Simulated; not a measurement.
{"formula": "KF", "space_group": "Fm-3m", "property": "relaxed structure and ground state", "method": {"name": "r²SCAN+D4", "program": "dft", "in_general": "The crystal is relaxed with density functional theory in a plane-wave PAW code, using r²SCAN+D4, with spin. That is r²SCAN, a meta-GGA functional, with the D4 correction for dispersion forces. DFT starts from a learned potential's guess (PET-MAD or PET-OMat) where that lies near the starting structure, and from the starting structure too where the guess goes far. A few collinear magnetic orders are tried wherever a moment survives, and the relaxation keeps the starting symmetry unless such an order lowers it. All this is at 0 K, for perfectly ordered crystals, without zero-point energy, spin–orbit coupling or a Hubbard U. D4 adds an attraction between pairs of atoms, whose strength goes by their elements, their numbers of neighbours and their estimated charges, and a term for triples. For many elements the pairs' strength can change abruptly with the number of neighbours, which put steps of up to 40 meV per atom in the energies of their measured crystals as we scaled the cells. Such steps turned up with Be, Na, Mg, K, Ca, Cr, Mn, Fe, Co, Ni, Rb, Sr, Tc, Ru, Pd, In, Sn, Cs, Ba, Eu, Re, Os, Tl and Pb, though seldom with some of them. Smaller ones, of up to about 7 meV per atom, also turned up with some of the other elements, most often Mo and W."}, "notes": ["The dispersion term of r²SCAN+D4 can change abruptly with an atom's number of neighbours. As we scaled measured crystals' cells, this put steps of up to 12 meV per atom in the energies of some with K. We didn't check this crystal or its elements' references for such a step. One could make its cell and energy wrong."], "structure": {"cell": {"a": 5.306}, "sites": [["K", "4a", 0, 0, 0], ["F", "4b", 0.5, 0.5, 0.5]], "relaxed_in": "r²SCAN+D4", "starting_structure": "a measured one from the Crystallography Open Database", "before_relaxation": {"space_group": "Fm-3m", "cell": {"a": 5.347}, "sites": [["K", "4a", 0, 0, 0], ["F", "4b", 0.5, 0.5, 0.5]]}}, "values": {"volume_Å3_per_atom": 18.67, "density_g_per_cm3": 2.58, "formation_energy_eV_per_atom": -2.946, "band_gap_eV": 6.95, "least_direct_gap_eV": 6.95, "magnetic_order": "none"}, "measured": ["Measured at an unlisted temperature: a = 5.347 Å (Wyckoff, Crystal Structures, volume 1, 1963; COD 9008652). The relaxed volume is 2.3% smaller."], "notes_on_the_results": {"notes": ["Relaxed KF: space group Fm-3m, 2 atoms in the primitive cell, 18.67 Å³ per atom, 2.58 g/cm³", "Neighbours: K has 6 F at 2.65 Å [KF₆ octahedron]. F has 6 K at 2.65 Å. The shortest K–K distance is 3.75 Å.", "Formation energy: −2.946 eV per atom, from bcc K (space group Im-3m) and F₂ molecules.", "Magnetism: no moments survive from a start with parallel spins.", "Band gap (r²SCAN+D4): 6.95 eV, direct, at Γ."]}, "run_times": {"this_calculation": ["r²SCAN+D4 single point, 2 runs (2 atoms): 1 s (6×6×6 k-mesh, spin-polarised) and 1 s (1,024 k-points) on 4 vCPUs (Intel Xeon).", "r²SCAN+D4 relaxation (2 atoms, 6×6×6 k-mesh, 3 steps): 2 s on 4 vCPUs (Intel Xeon).", "r²SCAN+D4 single point with band energies, 2 runs (2 atoms, 6×6×6 k-mesh): 1 s (bands at 68 k-points) and 1 s (bands at 2 k-points) on 4 vCPUs (Intel Xeon).", "Together these used 24 vCPU-seconds."]}}